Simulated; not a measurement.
{"formula": "MnNi3", "space_group": "Pmmm", "property": "optical response and colour of a metal", "method": {"name": "r²SCAN", "program": "dft", "known_error": "In our tests on 21 metals, its reflectance near 633 nm missed the measured one by 4 percentage points in the median, but by 19 to 28 in copper, TiN and AuAl₂, and in an earlier test by 38 in VN."}, "notes": ["The spectrum is that of independent particles, without local fields or spin–orbit coupling. The free electrons' damping isn't calculated, but taken as 0.1 eV. The transitions between bands are smeared by 0.1 eV, and their lifetimes, which would smooth peaks and dips, are left out.", "A reflectance is a flat surface's at normal incidence, and the colour is that of its mirror reflection in daylight. They and ε are means over polarisations. The film is free-standing and has that mean ε, and the sunlight is AM1.5G. The sphere is far smaller than the wavelength, and a value for a range is a mean over photon energy.", "These are the figures of the magnetic order that is given, and can change much with that order. The plasma energy and colour can be far off if the moments are false.", "The lowest plasmon is taken as the first energy at which ε₁ rises through zero with an ε₂ under 2, or under 5 if that zero is sharp.", "The remaining notes are on the crystal's structure and ground state.", "r²SCAN can give a metal moments that are too large, or that the real one lacks, and can choose the wrong order."], "structure": {"cell": {"a": 2.581, "b": 3.432, "c": 5.096}, "sites": [["Mn", "1a", 0, 0, 0], ["Ni", "1c", 0, 0, 0.5], ["Ni", "2t", 0.5, 0.5, 0.2621]], "relaxed_in": "r²SCAN", "starting_structure": "a calculated one from the Alexandria database"}, "values": {"unscreened_plasma_energy_of_free_electrons_eV": 5.86, "least_unscreened_plasma_energy_over_polarisations_eV": 5.5, "polarisation_of_plasmon_and_onset": "along a", "lowest_plasmon_eV": null, "interband_onset_eV": null, "reflectance_percent": {"450 nm": 59, "550 nm": 58, "633 nm": 60, "650 nm": 60}, "permittivity_at_633_nm": {"ε1": -4.1, "ε2": 24}, "interband_ε2": {"0.5 eV": 23, "0.75 eV": 27, "1 eV": 33, "1.25 eV": 31, "1.5 eV": 27, "2 eV": 23, "3 eV": 14, "5 eV": 7.2}, "plasmonic_quality_−ε1/ε2_at_633_nm": 0.17, "colour_CIELAB": {"L*": 81, "a*": 1, "b*": 0, "C*": 1}, "sunlight_absorbed_by_an_opaque_piece_percent": 36, "daylight_through_a_10_nm_film_percent": 20, "width_of_hyperbolic_range_eV": 0.0, "absorption_of_a_small_sphere_in_water_um2_per_um3": {"400 to 700 nm": 14, "700 to 1350 nm": 4.7}, "mean_interband_ε2_from_800_to_2500_nm": 29}, "ground_state": {"method": "r²SCAN", "program": "dft", "energy_above_hull_meV_per_atom": 93, "magnetic_order": "ferromagnetic"}, "notes_on_the_results": {"notes": ["The free electrons' plasma energy is 5.86 eV (6.4 along a, 5.6 along b and 5.5 along c). The plasmon is given for light polarised along a, where the crystal conducts best. That polarisation's ε₁ first rises through zero at 10.24 eV, but with an ε₂ of 2.2 that is too damped to count as a plasmon. With such a loss a zero counts only if its width is under a fifth of its energy, and this one's width is more than that energy. That polarisation has no plasmon up to 24 eV.", "Up to 8 eV, the mean ε₂ of the transitions between bands has a local peak of 33 at 1.1 eV. For light polarised along a, the ε₂ of the transitions between bands is already over 1 at 0.3 eV, the lowest energy that is looked at, so no onset is given.", "At 633 nm, depending on the polarisation, it reflects 63% along a, 60% along b and 58% along c, a contrast of 4 points by the unrounded values.", "The absorption of a small sphere of it in water has no strong, clear peak between 0.5 and 5 eV, but rises to 68 μm² per μm³ by 5 eV. The sphere's plasmon needs ε₁ near −3.5 and a small ε₂.", "From 1.36 eV to 1.93 eV, ε₁ is negative for one polarisation and positive for another, and that is the widest of several such stretches. But to count as hyperbolic it has to be larger in size than ε₂ in both, and no such range is 0.05 eV wide. Within that stretch it comes nearest at 1.68 eV, where ε is −10 + 23i along a, −6.1 + 24i along b and 4.2 + 26i along c.", "The remaining notes are on the crystal's structure and ground state.", "The crystal lies 93 meV per atom above another structure of this formula, a measured one (COD 1523338) in space group Pm-3m."]}, "run_times": {"this_property": ["r²SCAN single point with independent-particle optics (4 atoms, 4,536 k-points, 2,268-point k-mesh for the optics, 76 bands, k·p interpolation between the k-points, spin-polarised): 2.3 min on 16 vCPUs (Intel Xeon)."]}}